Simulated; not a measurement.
{"material": "AlN/Al₀.₈₇₅Ga₀.₁₂₅N on GaN(0001)", "family": "junctions of wurtzite nitrides and oxides", "design": {"substrate": "GaN", "face": "0001", "first": "AlN", "second": "Al0.875Ga0.125N"}, "junction": "AlN/Al₀.₈₇₅Ga₀.₁₂₅N on GaN(0001)", "substrate": "GaN", "face": "0001", "method": "VASP. Each layer is strained to the substrate's lattice and relaxed in r²SCAN+rVV10. Its band edges are HSE06's, plus the shift that spin–orbit coupling gives the valence edge in r²SCAN. A superlattice of the two, relaxed in r²SCAN, lines them up. An alloy's conduction edge is the centre of its lowest unfolded valley.", "check_against_measurements": {"summary": "Against ten measured wurtzite junctions, all with GaN or ZnO as one side, changes in the barrier for holes were worse than predicting none. That comes from ScAlN on GaN, which missed a second-hand value (Jin et al., 2020, as quoted by Lonergan et al., 2026) by 0.79 eV. Our DFT code gives the same barrier within 0.01, and the cause is unchecked. Scandium was left out of these rules after that was seen. The other nine missed by 0.07 on average, where their measured barriers average only 0.11 and none is over 0.25, so they miss the bar too. Of four barriers for electrons, two came out at about half the measured value, and one at over twice it. Larger barriers are unchecked, and the gaps weren't scored.", "properties": {"barrier for electrons": {"bar": "missed, with only four measured junctions against the six needed, which were 0.18 eV off on barriers that average 0.33", "least_change_taken_as_resolved": "0.35 eV"}, "barrier for holes": {"bar": "missed, with an error in a change of 0.25 eV, or 0.09 without one junction with scandium, where predicting no change has 0.17 and the bar is half of that", "least_change_taken_as_resolved": "0.35 eV"}}, "failed": {"barrier for holes, counting one junction with scandium, which was then left out of the family": "an error in a change of 0.25 eV, against a bar of 0.09 and 0.17 for predicting no change"}}, "limits": "The atoms are at rest and the interfaces abrupt. Each layer is taken as coherent and uniform, whether or not it could be grown so. This method's gaps are mostly too small, by up to about 0.3 eV in cubic III–V compounds, 0.5 in cubic II–VI ones and 0.9 in ZnO, so it can close a narrow gap that is really open. On this polar face the layers' polarisation gives them fields. The barriers are the steps at the interfaces, without those. An alloy's small cell can split its top valence bands without any strain, which lifts its valence edge. The small cell also mixes the valleys, so the conduction edge can lie 0.3 eV above the cell's lowest level, and is then uncertain by about 0.1. The line-up is the mean over two cuts of the alloy's cell, of which the first is shown.", "definition": "A barrier is the step in energy that a carrier meets in passing from the first layer into the second, as the mean of the superlattice's two interfaces. For electrons it is the second layer's conduction edge less the first's, and for holes the first layer's valence edge less the second's.", "barriers_eV": {"HSE06": {"electrons": -0.273, "holes": -0.008}, "HSE06 with spin–orbit coupling": {"electrons": -0.273, "holes": -0.008}}, "alignment_as_calculated": "of type I, with both carriers in the second layer, though its smaller barrier is near enough to zero for the method's error to change the type", "fields_along_0001_in_the_superlattices_layers_MV_per_cm": [1.2, -1.5], "first_layer": {"material": "AlN", "cell": "four atoms", "unstrained_a_by_Vegards_law_A": 3.102, "mean_strain_in_plane_percent": 2.58, "strain_along_growth_axis_percent": -1.56, "mean_tensile_stress_in_plane_GPa": 11.5, "mean_bond_lengths_A": {"Al–N": 1.913}, "band_gap_eV": {"HSE06": 5.08, "HSE06 with spin–orbit coupling": 5.08}, "HSE06_valleys_above_conduction_edge_eV": {"Γ": [0.0], "U": [1.04, 1.04, 1.04], "K": [1.26], "M": [1.55, 1.55, 1.55]}, "r2SCAN_splitting_of_top_two_valence_bands_eV": 0.531, "structure_before_relaxing": {"cell_A": [[3.182, 0.0, 0.0], [-1.591, 2.756, 0.0], [0.0, 0.0, 4.895]], "symbols": ["Al", "N", "Al", "N"], "positions_A": [[0.0, 1.837, 1.224], [0.0, 1.837, 3.059], [1.591, 0.919, 3.671], [1.591, 0.919, 0.612]]}, "structure_after_relaxing": {"cell_A": [[3.182, 0.0, 0.0], [-1.591, 2.756, 0.0], [0.0, 0.0, 4.892]], "symbols": ["Al", "N", "Al", "N"], "positions_A": [[0.0, 1.837, 1.189], [-0.0, 1.837, 3.092], [1.591, 0.919, 3.635], [1.591, 0.919, 0.646]]}}, "second_layer": {"material": "Al0.875Ga0.125N", "cell": "one special quasirandom structure of 32 atoms", "unstrained_a_by_Vegards_law_A": 3.112, "mean_strain_in_plane_percent": 2.25, "strain_along_growth_axis_percent": -1.19, "mean_tensile_stress_in_plane_GPa": 10.2, "mean_bond_lengths_A": {"Al–N": 1.911, "Ga–N": 1.963}, "band_gap_eV": {"HSE06": 4.8, "HSE06 with spin–orbit coupling": 4.799}, "HSE06_valleys_above_conduction_edge_eV": {"Γ": [0.0], "U": [1.2, 1.2, 1.2], "K": [1.54], "M": [1.73, 1.72, 1.73]}, "r2SCAN_splitting_of_top_two_valence_bands_by_strain_and_the_cells_low_symmetry_eV": 0.385, "structure_before_relaxing": {"cell_A": [[6.364, 0.0, 0.0], [-3.182, 5.511, 0.0], [0.0, 0.0, 9.86]], "symbols": ["Al", "N", "Al", "N", "Al", "N", "Al", "N", "Al", "N", "Al", "N", "Al", "N", "Al", "N", "Al", "N", "Al", "N", "Al", "N", "Ga", "N", "Al", "N", "Al", "N", "Ga", "N", "Al", "N"], "positions_A": [[0.0, 1.837, 1.232], [0.0, 1.837, 3.081], [1.591, 0.919, 3.697], [1.591, 0.919, 0.616], [0.0, 1.837, 6.162], [0.0, 1.837, 8.011], [1.591, 0.919, 8.627], [1.591, 0.919, 5.546], [-1.591, 4.593, 1.232], [-1.591, 4.593, 3.081], [0.0, 3.674, 3.697], [0.0, 3.674, 0.616], [-1.591, 4.593, 6.162], [-1.591, 4.593, 8.011], [0.0, 3.674, 8.627], [0.0, 3.674, 5.546], [3.182, 1.837, 1.232], [3.182, 1.837, 3.081], [4.773, 0.919, 3.697], [4.773, 0.919, 0.616], [3.182, 1.837, 6.162], [3.182, 1.837, 8.011], [4.773, 0.919, 8.627], [4.773, 0.919, 5.546], [1.591, 4.593, 1.232], [1.591, 4.593, 3.081], [3.182, 3.674, 3.697], [3.182, 3.674, 0.616], [1.591, 4.593, 6.162], [1.591, 4.593, 8.011], [3.182, 3.674, 8.627], [3.182, 3.674, 5.546]]}, "structure_after_relaxing": {"cell_A": [[6.364, 0.0, 0.0], [-3.182, 5.511, 0.0], [0.0, 0.0, 9.873]], "symbols": ["Al", "N", "Al", "N", "Al", "N", "Al", "N", "Al", "N", "Al", "N", "Al", "N", "Al", "N", "Al", "N", "Al", "N", "Al", "N", "Ga", "N", "Al", "N", "Al", "N", "Ga", "N", "Al", "N"], "positions_A": [[0.007, 1.839, 1.217], [0.006, 1.837, 3.116], [1.591, 0.917, 3.673], [1.591, 0.919, 0.645], [0.003, 1.838, 6.129], [0.036, 1.859, 8.033], [1.591, 0.919, 8.61], [1.591, 0.915, 5.579], [-1.591, 4.594, 1.206], [-1.591, 4.596, 3.106], [-0.004, 3.674, 3.661], [-0.003, 3.672, 0.653], [-1.591, 4.593, 6.14], [-1.591, 4.593, 8.054], [-0.006, 3.672, 8.621], [-0.039, 3.656, 5.559], [3.175, 1.839, 1.217], [3.176, 1.837, 3.116], [4.773, 0.921, 3.658], [4.773, 0.921, 0.711], [3.179, 1.838, 6.129], [3.146, 1.859, 8.033], [4.773, 0.926, 8.623], [4.773, 0.959, 5.562], [1.591, 4.586, 1.213], [1.591, 4.589, 3.117], [3.186, 3.674, 3.661], [3.185, 3.672, 0.653], [1.591, 4.59, 6.132], [1.591, 4.553, 8.09], [3.188, 3.672, 8.621], [3.221, 3.656, 5.559]]}}, "superlattice_before_relaxing": {"cell_A": [[6.364, 0.0, 0.0], [-3.182, 5.511, 0.0], [0.0, 0.0, 29.487]], "symbols": ["Al", "N", "Al", "N", "Al", "N", "Al", "N", "Al", "N", "Al", "N", "Al", "N", "Al", "N", "Al", "N", "Al", "N", "Al", "N", "Al", "N", "Al", "N", "Al", "N", "Al", "N", "Al", "N", "Al", "N", "Al", "N", "Al", "N", "Al", "N", "Al", "N", "Al", "N", "Al", "N", "Al", "N", "Al", "N", "Al", "N", "Al", "N", "Al", "N", "Al", "N", "Al", "N", "Al", "N", "Al", "N", "Al", "N", "Al", "N", "Al", "N", "Ga", "N", "Al", "N", "Al", "N", "Ga", "N", "Al", "N", "Al", "N", "Al", "N", "Al", "N", "Al", "N", "Al", "N", "Al", "N", "Al", "N", "Al", "N"], "positions_A": [[0.0, 1.837, 1.189], [0.0, 1.837, 3.092], [1.591, 0.919, 3.635], [1.591, 0.919, 0.646], [0.0, 1.837, 6.081], [0.0, 1.837, 7.984], [1.591, 0.919, 8.528], [1.591, 0.919, 5.538], [0.0, 1.837, 10.974], [0.0, 1.837, 12.877], [1.591, 0.919, 13.42], [1.591, 0.919, 10.431], [-1.591, 4.593, 1.189], [-1.591, 4.593, 3.092], [0.0, 3.674, 3.635], [0.0, 3.674, 0.646], [-1.591, 4.593, 6.081], [-1.591, 4.593, 7.984], [0.0, 3.674, 8.528], [0.0, 3.674, 5.538], [-1.591, 4.593, 10.974], [-1.591, 4.593, 12.877], [0.0, 3.674, 13.42], [0.0, 3.674, 10.431], [3.182, 1.837, 1.189], [3.182, 1.837, 3.092], [4.773, 0.919, 3.635], [4.773, 0.919, 0.646], [3.182, 1.837, 6.081], [3.182, 1.837, 7.984], [4.773, 0.919, 8.528], [4.773, 0.919, 5.538], [3.182, 1.837, 10.974], [3.182, 1.837, 12.877], [4.773, 0.919, 13.42], [4.773, 0.919, 10.431], [1.591, 4.593, 1.189], [1.591, 4.593, 3.092], [3.182, 3.674, 3.635], [3.182, 3.674, 0.646], [1.591, 4.593, 6.081], [1.591, 4.593, 7.984], [3.182, 3.674, 8.528], [3.182, 3.674, 5.538], [1.591, 4.593, 10.974], [1.591, 4.593, 12.877], [3.182, 3.674, 13.42], [3.182, 3.674, 10.431], [0.007, 1.839, 15.894], [0.006, 1.837, 17.793], [1.591, 0.917, 18.35], [1.591, 0.919, 15.322], [0.003, 1.838, 20.807], [0.036, 1.859, 22.71], [1.591, 0.919, 23.287], [1.591, 0.915, 20.257], [-1.591, 4.594, 15.883], [-1.591, 4.596, 17.783], [-0.004, 3.674, 18.339], [-0.003, 3.672, 15.331], [-1.591, 4.593, 20.818], [-1.591, 4.593, 22.732], [-0.006, 3.672, 23.299], [-0.039, 3.656, 20.236], [3.175, 1.839, 15.894], [3.176, 1.837, 17.793], [4.773, 0.921, 18.335], [4.773, 0.921, 15.389], [3.179, 1.838, 20.807], [3.146, 1.859, 22.71], [4.773, 0.926, 23.3], [4.773, 0.959, 20.239], [1.591, 4.586, 15.89], [1.591, 4.589, 17.795], [3.186, 3.674, 18.339], [3.185, 3.672, 15.331], [1.591, 4.59, 20.809], [1.591, 4.553, 22.768], [3.188, 3.672, 23.299], [3.221, 3.656, 20.236], [0.007, 1.839, 25.768], [0.006, 1.837, 27.666], [1.591, 0.917, 28.223], [1.591, 0.919, 25.195], [-1.591, 4.594, 25.756], [-1.591, 4.596, 27.657], [-0.004, 3.674, 28.212], [-0.003, 3.672, 25.204], [3.175, 1.839, 25.768], [3.176, 1.837, 27.666], [4.773, 0.921, 28.208], [4.773, 0.921, 25.262], [1.591, 4.586, 25.763], [1.591, 4.589, 27.668], [3.186, 3.674, 28.212], [3.185, 3.672, 25.204]]}, "superlattice_after_relaxing": {"cell_A": [[6.364, 0.0, 0.0], [-3.182, 5.511, 0.0], [0.0, 0.0, 29.487]], "symbols": ["Al", "N", "Al", "N", "Al", "N", "Al", "N", "Al", "N", "Al", "N", "Al", "N", "Al", "N", "Al", "N", "Al", "N", "Al", "N", "Al", "N", "Al", "N", "Al", "N", "Al", "N", "Al", "N", "Al", "N", "Al", "N", "Al", "N", "Al", "N", "Al", "N", "Al", "N", "Al", "N", "Al", "N", "Al", "N", "Al", "N", "Al", "N", "Al", "N", "Al", "N", "Al", "N", "Al", "N", "Al", "N", "Al", "N", "Al", "N", "Al", "N", "Ga", "N", "Al", "N", "Al", "N", "Ga", "N", "Al", "N", "Al", "N", "Al", "N", "Al", "N", "Al", "N", "Al", "N", "Al", "N", "Al", "N", "Al", "N"], "positions_A": [[-0.001, 1.837, 1.179], [-0.0, 1.837, 3.082], [1.591, 0.919, 3.629], [1.591, 0.918, 0.634], [-0.0, 1.837, 6.081], [0.0, 1.837, 7.984], [1.591, 0.918, 8.532], [1.591, 0.919, 5.533], [-0.0, 1.837, 10.983], [-0.001, 1.837, 12.886], [1.591, 0.919, 13.433], [1.591, 0.919, 10.435], [-1.591, 4.592, 1.182], [-1.591, 4.593, 3.084], [0.0, 3.674, 3.629], [-0.001, 3.675, 0.632], [-1.591, 4.593, 6.081], [-1.591, 4.593, 7.984], [-0.0, 3.674, 8.532], [0.0, 3.674, 5.533], [-1.591, 4.592, 10.983], [-1.591, 4.592, 12.887], [0.0, 3.674, 13.435], [0.0, 3.674, 10.435], [3.183, 1.837, 1.179], [3.182, 1.837, 3.082], [4.773, 0.918, 3.629], [4.773, 0.918, 0.628], [3.182, 1.837, 6.081], [3.182, 1.837, 7.984], [4.773, 0.918, 8.531], [4.773, 0.918, 5.533], [3.182, 1.837, 10.983], [3.183, 1.837, 12.886], [4.773, 0.918, 13.434], [4.773, 0.918, 10.434], [1.591, 4.593, 1.179], [1.591, 4.593, 3.082], [3.182, 3.674, 3.629], [3.183, 3.675, 0.632], [1.591, 4.593, 6.081], [1.591, 4.593, 7.984], [3.182, 3.674, 8.532], [3.182, 3.674, 5.533], [1.591, 4.593, 10.983], [1.591, 4.593, 12.887], [3.182, 3.674, 13.435], [3.182, 3.674, 10.435], [0.001, 1.836, 15.885], [0.002, 1.836, 17.789], [1.591, 0.917, 18.342], [1.591, 0.919, 15.334], [0.004, 1.839, 20.806], [0.036, 1.859, 22.714], [1.591, 0.919, 23.289], [1.591, 0.916, 20.255], [-1.591, 4.594, 15.884], [-1.591, 4.595, 17.784], [-0.004, 3.673, 18.334], [0.0, 3.674, 15.338], [-1.591, 4.594, 20.815], [-1.591, 4.593, 22.733], [-0.007, 3.672, 23.3], [-0.038, 3.655, 20.236], [3.181, 1.836, 15.885], [3.18, 1.836, 17.789], [4.773, 0.922, 18.338], [4.773, 0.918, 15.339], [3.178, 1.839, 20.806], [3.146, 1.859, 22.714], [4.773, 0.927, 23.299], [4.773, 0.959, 20.244], [1.591, 4.593, 15.888], [1.591, 4.593, 17.795], [3.186, 3.673, 18.334], [3.182, 3.674, 15.338], [1.591, 4.589, 20.809], [1.591, 4.553, 22.773], [3.189, 3.672, 23.3], [3.22, 3.655, 20.236], [0.006, 1.84, 25.771], [0.004, 1.838, 27.672], [1.591, 0.918, 28.221], [1.591, 0.919, 25.201], [-1.591, 4.593, 25.76], [-1.591, 4.594, 27.665], [-0.0, 3.675, 28.217], [-0.003, 3.672, 25.208], [3.176, 1.84, 25.771], [3.178, 1.838, 27.672], [4.773, 0.918, 28.21], [4.773, 0.922, 25.265], [1.591, 4.586, 25.763], [1.591, 4.589, 27.668], [3.182, 3.675, 28.217], [3.185, 3.672, 25.208]]}, "run_times": ["r²SCAN+rVV10 relaxation of a strained layer in VASP, 2 runs (4 to 32 atoms): 103 to 709 s each on 16 vCPUs (AMD EPYC, Intel Xeon).", "r²SCAN and HSE06 levels of a strained layer in VASP, 2 runs (4 to 32 atoms): 64 to 1,027 s each on 16 vCPUs (AMD EPYC, Intel Xeon).", "r²SCAN levels of a strained layer, without and with spin–orbit coupling, in VASP, 2 runs (4 to 32 atoms): 24 to 379 s each on 16 vCPUs (Intel Xeon).", "r²SCAN relaxation of the superlattice in VASP, 2 runs (96 atoms): 939 to 1,029 s each on 60 vCPUs (AMD EPYC, Intel Xeon)."]}